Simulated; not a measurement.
{"formula": "RbF·2H2O", "space_group": "Pmc2_1", "property": "relaxed structure and formation energy", "method": {"name": "r²SCAN+rVV10", "program": "dft", "known_error": "On layered crystals in our tests, it missed measured formation enthalpies by 0.08 eV per atom and volumes by 1.9% on average. Its competing phases and elements may have used any of our builds. Put on one zero, their energies agreed within 0.13 meV per atom in nine of ten, but about one magnetic run in fifty ended in another state."}, "notes": ["A learned potential took the relaxation's first steps, and DFT finished it. No distortion of lower symmetry was looked for, except any that an order of spins or orbitals brings, so the crystal may be unstable against one.", "The hull is built from a list of measured and predicted phases of these elements, in the same method. Most of those were relaxed by a learned potential and then loosely by DFT, which in a few left the potential's cell as it was.", "The formation energy leaves out zero-point energy, which matters with so much hydrogen.", "A label such as O1 counts that element's sites, in the structure's order.", "The formation energy is relative to bcc Rb, O₂ molecules, H₂ molecules and F₂ molecules.", "Our list of phases has no other structure of this formula, so none was compared.", "The gap in r²SCAN+rVV10 is typically 20 to 30% too narrow, by our tests."], "structure": {"cell": {"a": 4.205, "b": 5.366, "c": 8.746}, "sites": [["Rb", "2a", 0, 0.111, 0], ["O", "2a", 0, 0.3164, 0.2979], ["O", "2b", 0.5, 0.2186, 0.6143], ["H", "2b", 0.5, 0.2934, 0.7163], ["H", "2b", 0.5, 0.3595, 0.5434], ["H", "4c", 0.1856, 0.4127, 0.3312], ["F", "2b", 0.5, 0.421, 0.8959]], "relaxed_in": "r²SCAN+rVV10", "before_relaxation": {"source": "a guess, made by putting other elements into another crystal's structure, and relaxing or resizing it with learned potentials", "space_group": "Pmc2_1", "cell": {"a": 4.25, "b": 5.368, "c": 9.054}, "sites": [["Rb", "2a", 0, 0.1094, 0], ["O", "2a", 0, 0.3151, 0.2952], ["O", "2b", 0.5, 0.2298, 0.6027], ["H", "2b", 0.5, 0.3027, 0.7017], ["H", "2b", 0.5, 0.369, 0.5334], ["H", "4c", 0.184, 0.4135, 0.3248], ["F", "2b", 0.5, 0.416, 0.8837]]}}, "values": {"formation_energy_eV_per_atom": -1.544, "energy_above_hull_meV_per_atom": 3, "cohesive_energy_eV_per_atom": 3.64, "band_gap_eV": 5.71, "gap_is_direct": false, "least_direct_gap_eV": 5.91, "density_g_per_cm3": 2.36, "volume_Å3_per_atom": 12.33, "magnetic_order": "none", "dimensions_of_bonding": 2, "is_polar": true, "nearest_neighbours_Å": {"O–H": 0.98, "H–F": 1.69, "Rb–O": 2.83}, "neighbours": {"Rb": "4 O (1 at 2.83, 1 at 2.90 and 2 at 2.92 Å) and 2 F at 2.83 Å [RbO₄F₂ octahedron, angles 74 to 106°; 1 more O at 3.54 Å]", "O1 and O2": "2 H at 0.98 Å (105 to 106° apart) and 2 Rb at 2.83 to 2.92 Å (Rb–O–Rb 92 to 105°)", "H1, H2 and H3": "1 O at 0.98 Å, facing 1 F at 1.69 to 1.75 Å (O–H···F 172 to 179°)", "F": "4 H (2 at 1.69, 1 at 1.71 and 1 at 1.75 Å) (bonded to other atoms) and 2 Rb at 2.83 Å (Rb–F–Rb 96°)"}, "lowest_mixture_of_other_formulas": [{"formula": "RbF·H2O", "space_group": "Pnma", "share_of_atoms": 0.625, "formation_energy_eV_per_atom": -1.834, "structure_is_from": "the Materials Project"}, {"formula": "H2O", "space_group": "R-3", "share_of_atoms": 0.375, "formation_energy_eV_per_atom": -1.067, "structure_is_from": "the Materials Project"}], "energy_above_that_mixture_meV_per_atom": 3}, "notes_on_the_results": {"notes": ["The strongest bonds, judged by their lengths, form layers, and the shortest contact between those is H–F at 1.69 Å. Between atoms other than H it is O–F at 2.67 Å.", "The relaxed crystal is itself among the listed phases, one built by analogy with a form of KO₂H₄F.", "No moments survive from a start with parallel spins.", "The band gap is indirect, from the zone-boundary point k = (0.5, 0.5, 0) to Γ. The least direct gap lies at Γ. Here k is in the reciprocal axes of the conventional cell."]}, "run_times": {"relaxation_and_ground_state": ["The learned potential PET-MAD, first guess at the structure, which DFT may not use (16 atoms): 13 s on 4 vCPUs (Intel Xeon).", "r²SCAN+rVV10 single point (16 atoms, 48 k-points, spin-polarised): 18 s on 4 vCPUs (AMD EPYC).", "r²SCAN+rVV10 relaxation, 2 runs (16 atoms): 8 s (180 k-points, 2 steps) and 13 s (48 k-points, 8 steps) on 16 vCPUs (AMD EPYC).", "r²SCAN+rVV10 single point with band energies (16 atoms, 48 k-points, bands at 85 k-points): 9 s on 16 vCPUs (AMD EPYC).", "r²SCAN+rVV10 single point with band energies, 2 runs (16 atoms, 48 k-points): 11 s (bands at 16 k-points) and 11 s (bands at 8 k-points) on 4 vCPUs (AMD EPYC).", "Together these used 12 vCPU-minutes."]}}